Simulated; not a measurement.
{"formula": "BaBPO5", "space_group": "P3_121", "property": "refractive index and optical absorption", "method": {"name": "r²SCAN by independent particles, moved to HSE06's gap, without excitons, local fields, phonons or spin–orbit coupling", "program": "dft", "known_error": "In our tests on 54 crystals with direct gaps over 1.2 eV, it missed the refractive index measured below the gap by 3% on average, while Abbe numbers were about a quarter too high, and absorption near the edge was often only half the measured."}, "notes": ["The onsets share the error of HSE06's gap. In our tests on 19 crystals other than halides to which it gave over 6 eV, HSE06 missed the measured gap, mostly an edge of absorption, by 0.65 eV on average, and was usually too narrow.", "The remaining notes are on the crystal's structure and ground state.", "The gap in r²SCAN is typically 20 to 30% too narrow, by our tests."], "values": {"refractive_index_at_long_wavelengths": 1.65, "electronic_permittivity": 2.72, "refractive_index_at_589_nm": 1.66, "refractive_index_at_589_nm_by_polarisation": {"across c": 1.66, "along c": 1.67}, "birefringence_at_long_wavelengths": 0.017, "birefringence_at_589_nm": 0.018, "abbe_number": 83, "onset_of_direct_absorption_at_1_per_μm_eV": 8.39, "onset_above_band_gap_eV": 0.86, "onset_of_direct_absorption_at_10_per_μm_eV": 8.78, "direct_absorption_at_589_nm_per_μm": 0, "efficiency_of_an_ideal_solar_cell_0.5_μm_thick_by_direct_absorption_percent": 0.0}, "structure": {"cell": {"a": 7.136, "c": 6.996}, "sites": [["Ba", "3a", 0.3939, 0, "1/3"], ["B", "3a", 0.9068, 0, "1/3"], ["P", "3b", 0.389, 0, "5/6"], ["O", "3b", 0.9596, 0, "5/6"], ["O", "6c", 0.1391, 0.3216, 0.0368], ["O", "6c", 0.1432, 0.5702, 0.2994]], "relaxed_in": "r²SCAN", "starting_structure": "a calculated one from the Materials Project"}, "ground_state": {"method": "r²SCAN", "program": "dft", "energy_above_hull_meV_per_atom": 0, "magnetic_order": "none"}, "notes_on_the_results": {"notes": ["Every transition is moved up by 1.13 eV, which makes the least direct gap 7.53 eV, as in HSE06. That is also its band gap.", "The transition across r²SCAN's least direct gap, at Γ, is weak: its Kane energy 2|p|²/m is 0.04 eV, as a mean over polarisations (0.00 across c and 0.13 along c). The first transition at that point whose mean Kane energy is 1 eV or more lies 1.50 eV higher.", "Direct absorption that is under 1 per μm, but can still matter in a thick piece, begins at the least direct gap of 7.53 eV.", "The polarisations' onsets lie close together: their spread, from where one reaches 1 per μm to where all do, is 0.04 eV.", "Up to 15 eV, the mean ε₂, smoothed, has a peak of 3.5 at 11.0 eV."]}, "run_times": {"this_property": ["HSE06 single point (24 atoms, 18 k-points): 13 s on 16 vCPUs (AMD EPYC).", "r²SCAN single point with independent-particle optics, 2 runs (24 atoms, 4×4×4 k-mesh): 26 s (1 k-point for the optics, 63 empty bands) and 9.6 min (88 empty bands) on 4 vCPUs (AMD EPYC).", "Together these used 44 vCPU-minutes."]}}